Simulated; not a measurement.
{"material": "amorphous Hf₂Lu₂O₇ on 4H-SiC", "family": "amorphous insulators on GaN and silicon carbide", "design": {"channel": "4H-SiC", "host": "Hf", "guest": "Lu", "share": 0.5, "nitrogen": 0}, "what": "one cell of amorphous Hf₂Lu₂O₇", "formula": "Hf18Lu18O63", "method": "Quenched from the melt with the learned potential PET-MAD, which also gave the vibrations, and relaxed with its cell in r²SCAN (our DFT code). The gap with vibrations is from one snapshot, so its difference from the gap at rest is noisy. A gap is at Γ. It passes over one filled level for every 20 anions, and up to as many empty ones that are spread over fewer than ten atoms. The optical permittivity is from r²SCAN in VASP.", "check_against_measurements": {"summary": "Barriers for holes were compared with 18 photoemission values from three groups, mostly of simple oxides on GaN. A change of insulator within one group's values was 0.63 eV off, against 1.03 eV for predicting no change, but among the metal oxides alone it was hardly better than predicting no change. Barriers for electrons failed the same check (1.6 eV off, no better than no change), and oxynitrides, the interface's own dipole and the other properties are unchecked.", "properties": {"barrier for holes": {"bar": "missed, with an error in a change of 0.63 eV, where 0.5 was allowed and predicting no change gives 1.03", "least_change_taken_as_resolved": "0.65 eV"}}, "failed": {"barrier for electrons": "an error in a change of 1.63 eV, against a bar of 0.50 and 1.60 for predicting no change"}}, "known_limit": "Against 12 measured cases on GaN and SiC, ten of this method's conduction edges were within about 0.8 eV, as often high as low. MgO's was about 3 eV too low, and that of an oxide of Al and Ti 1.5 eV too high. So a change in the barrier for electrons between insulators was no better than predicting none.", "caveats": ["By our own rule, a cell is partly crystallised if its cations' strongest Bragg peak is over half a perfect crystal's. Glassy ones have 0.15 to 0.4 of it, and some lie between.", "The hybrid's gaps of these glasses can miss those of real films by about 2 eV either way. Silica's is 9.9 eV against a measured 8.9 (Afanas'ev and Stesmans, 2000), and MgO's barriers on GaN are 2.3 eV for holes and 0.1 for electrons, against a measured 1.2 and 2.8 (Supardan and colleagues, 2019)."], "quench_ps": 13.8, "partly_crystallised": false, "density_g_cm3": 8.806, "optical_permittivity_zz": 3.733, "gap_ev": {"r2scan": 4.272, "hse06": 5.373, "dielectric_dependent_pbe0": 6.281, "dielectric_dependent_pbe0_with_vibrations": 6.062}, "cations": {"Hf": {"anions_around": 5.944, "median_bond_angstrom": 2.09}, "Lu": {"anions_around": 6.278, "median_bond_angstrom": 2.243}}, "largest_force_left_ev_angstrom": 0.033, "structure_from_learned_potential": {"lattice_angstrom": [[11.162, 0.0, 0.0], [0.0, 11.162, 0.0], [0.0, 0.0, 11.162]], "sites_fractional": [["O", 0.4491, 0.9648, 0.872], ["Hf", 0.5574, 0.7797, 0.2734], ["Hf", 0.0154, 0.3453, 0.6168], ["Hf", 0.025, 0.1931, 0.8585], ["O", 0.1688, 0.3926, 0.525], ["O", 0.9818, 0.4925, 0.3573], ["O", 0.3081, 0.5956, 0.5249], ["Hf", 0.3946, 0.0275, 0.2397], ["Hf", 0.9592, 0.9486, 0.0001], ["Lu", 0.2811, 0.3588, 0.8724], ["O", 0.223, 0.8517, 0.5965], ["O", 0.0096, 0.8795, 0.2924], ["Hf", 0.2571, 0.0199, 0.5673], ["Lu", 0.483, 0.1523, 0.7467], ["O", 0.2017, 0.0127, 0.2606], ["O", 0.5689, 0.0987, 0.3144], ["O", 0.8454, 0.1244, 0.3352], ["O", 0.1675, 0.2328, 0.9785], ["Lu", 0.28, 0.0576, 0.92], ["O", 0.3722, 0.0559, 0.429], ["Lu", 0.8223, 0.9935, 0.7319], ["Hf", 0.6792, 0.5129, 0.1461], ["O", 0.7172, 0.6124, 0.2934], ["O", 0.2426, 0.4606, 0.2815], ["O", 0.5803, 0.1935, 0.5433], ["Lu", 0.9097, 0.3222, 0.2913], ["O", 0.3124, 0.75, 0.8644], ["Lu", 0.8101, 0.5343, 0.4558], ["O", 0.4684, 0.6336, 0.3399], ["Hf", 0.144, 0.5477, 0.4088], ["O", 0.0952, 0.027, 0.4824], ["O", 0.0928, 0.6499, 0.5697], ["Lu", 0.7306, 0.0263, 0.1964], ["O", 0.37, 0.2004, 0.1879], ["O", 0.2761, 0.5176, 0.7484], ["O", 0.4365, 0.7149, 0.6638], ["O", 0.9259, 0.1851, 0.6892], ["Hf", 0.0289, 0.0663, 0.3068], ["O", 0.8392, 0.6115, 0.8498], ["O", 0.7371, 0.3515, 0.4071], ["O", 0.6512, 0.3896, 0.9874], ["O", 0.9153, 0.8526, 0.6193], ["Lu", 0.501, 0.2841, 0.0686], ["O", 0.6765, 0.6341, 0.553], ["O", 0.8042, 0.867, 0.0797], ["O", 0.0963, 0.7, 0.7975], ["Hf", 0.1986, 0.8369, 0.2116], ["O", 0.5854, 0.7625, 0.9019], ["O", 0.683, 0.8614, 0.708], ["Hf", 0.5001, 0.6357, 0.512], ["O", 0.1585, 0.7107, 0.3351], ["O", 0.8675, 0.0879, 0.9079], ["Lu", 0.216, 0.3073, 0.1571], ["O", 0.5422, 0.412, 0.2187], ["O", 0.1172, 0.3186, 0.7642], ["O", 0.4605, 0.9867, 0.6358], ["O", 0.0887, 0.0229, 0.8934], ["O", 0.5521, 0.8266, 0.46], ["O", 0.0769, 0.8096, 0.06], ["Hf", 0.1684, 0.6862, 0.9612], ["O", 0.8074, 0.6351, 0.0753], ["O", 0.3747, 0.8444, 0.2794], ["O", 0.9587, 0.2696, 0.4718], ["O", 0.1027, 0.5261, 0.9973], ["O", 0.3505, 0.4163, 0.0469], ["Lu", 0.3836, 0.5513, 0.1868], ["Lu", 0.7926, 0.1895, 0.5148], ["Lu", 0.8626, 0.747, 0.2408], ["Lu", 0.0521, 0.8239, 0.4809], ["O", 0.0711, 0.2343, 0.2502], ["Hf", 0.327, 0.427, 0.6015], ["Lu", 0.5554, 0.3118, 0.3908], ["O", 0.4083, 0.2064, 0.9201], ["Hf", 0.7428, 0.2338, 0.9328], ["O", 0.9417, 0.0532, 0.1401], ["Hf", 0.5146, 0.8477, 0.7533], ["O", 0.8318, 0.416, 0.1465], ["Hf", 0.2466, 0.6902, 0.6839], ["O", 0.5463, 0.6625, 0.1221], ["O", 0.7255, 0.86, 0.3104], ["Hf", 0.5528, 0.024, 0.4839], ["O", 0.5445, 0.924, 0.1552], ["O", 0.879, 0.8537, 0.8594], ["O", 0.7323, 0.0111, 0.5385], ["O", 0.6702, 0.1601, 0.7903], ["O", 0.2688, 0.1, 0.7224], ["O", 0.31, 0.9515, 0.078], ["Lu", 0.437, 0.816, 0.0182], ["O", 0.8902, 0.7119, 0.4327], ["O", 0.9063, 0.3172, 0.9192], ["O", 0.9095, 0.4862, 0.6233], ["Lu", 0.9169, 0.4944, 0.9834], ["Lu", 0.7479, 0.8157, 0.5141], ["Hf", 0.7586, 0.7473, 0.9392], ["O", 0.6636, 0.1599, 0.0721], ["O", 0.288, 0.7002, 0.1032], ["O", 0.3966, 0.3164, 0.7158], ["O", 0.4857, 0.4461, 0.5093], ["Lu", 0.9403, 0.672, 0.6991]]}, "structure_after_r2scan": {"lattice_angstrom": [[11.001, 0.092, -0.121], [0.092, 11.126, -0.249], [-0.121, -0.249, 11.362]], "sites_fractional": [["O", 0.4487, 0.9701, 0.8732], ["Hf", 0.5551, 0.7789, 0.2749], ["Hf", 0.0236, 0.3416, 0.6082], ["Hf", 0.0245, 0.1908, 0.8488], ["O", 0.1781, 0.3909, 0.5261], ["O", 0.9849, 0.483, 0.3622], ["O", 0.3089, 0.5954, 0.5268], ["Hf", 0.389, 0.0283, 0.242], ["Hf", 0.958, 0.9521, 0.0007], ["Lu", 0.2749, 0.3659, 0.8728], ["O", 0.2269, 0.8502, 0.5984], ["O", 0.0105, 0.8803, 0.2961], ["Hf", 0.26, 0.018, 0.5739], ["Lu", 0.4786, 0.1512, 0.7565], ["O", 0.1984, 0.0117, 0.2615], ["O", 0.5631, 0.101, 0.3183], ["O", 0.8378, 0.122, 0.335], ["O", 0.1626, 0.2379, 0.9737], ["Lu", 0.2779, 0.0597, 0.927], ["O", 0.3672, 0.0599, 0.4333], ["Lu", 0.821, 0.9937, 0.7319], ["Hf", 0.6792, 0.5119, 0.142], ["O", 0.7196, 0.612, 0.2901], ["O", 0.2444, 0.4595, 0.2813], ["O", 0.585, 0.2017, 0.5402], ["Lu", 0.906, 0.3181, 0.2891], ["O", 0.3128, 0.7524, 0.8668], ["Lu", 0.8124, 0.5371, 0.4513], ["O", 0.4679, 0.6345, 0.3404], ["Hf", 0.1485, 0.5464, 0.411], ["O", 0.0991, 0.0223, 0.4842], ["O", 0.0917, 0.6506, 0.5707], ["Lu", 0.7264, 0.0243, 0.1973], ["O", 0.367, 0.199, 0.1853], ["O", 0.2814, 0.5222, 0.7486], ["O", 0.4387, 0.7179, 0.6644], ["O", 0.9248, 0.1808, 0.6833], ["Hf", 0.0281, 0.0703, 0.3161], ["O", 0.8466, 0.6069, 0.8507], ["O", 0.7433, 0.3529, 0.4078], ["O", 0.6443, 0.3875, 0.9899], ["O", 0.9166, 0.8529, 0.621], ["Lu", 0.4991, 0.2813, 0.0723], ["O", 0.68, 0.6397, 0.5502], ["O", 0.8033, 0.8667, 0.0789], ["O", 0.0957, 0.7057, 0.7963], ["Hf", 0.1931, 0.8335, 0.2151], ["O", 0.5882, 0.7657, 0.8986], ["O", 0.6806, 0.8652, 0.7017], ["Hf", 0.4998, 0.6396, 0.5099], ["O", 0.1581, 0.7059, 0.3347], ["O", 0.8694, 0.0891, 0.9078], ["Lu", 0.2108, 0.3069, 0.1547], ["O", 0.546, 0.413, 0.2195], ["O", 0.1112, 0.3221, 0.7628], ["O", 0.4592, 0.9914, 0.6357], ["O", 0.0875, 0.0201, 0.8966], ["O", 0.5506, 0.8311, 0.4574], ["O", 0.0725, 0.8081, 0.0599], ["Hf", 0.1693, 0.688, 0.9571], ["O", 0.8082, 0.6321, 0.0743], ["O", 0.3717, 0.8451, 0.2801], ["O", 0.9745, 0.2488, 0.4654], ["O", 0.11, 0.524, 0.9822], ["O", 0.347, 0.4154, 0.0505], ["Lu", 0.3798, 0.5518, 0.187], ["Lu", 0.7972, 0.1882, 0.5156], ["Lu", 0.8644, 0.7483, 0.2399], ["Lu", 0.0534, 0.8241, 0.4832], ["O", 0.071, 0.2306, 0.2465], ["Hf", 0.3372, 0.4285, 0.605], ["Lu", 0.5593, 0.3127, 0.3871], ["O", 0.4036, 0.2113, 0.9211], ["Hf", 0.7421, 0.2315, 0.9382], ["O", 0.9393, 0.0499, 0.1455], ["Hf", 0.5164, 0.8522, 0.7544], ["O", 0.8372, 0.4122, 0.1419], ["Hf", 0.2466, 0.6929, 0.6857], ["O", 0.5438, 0.6603, 0.1211], ["O", 0.7248, 0.8608, 0.3103], ["Hf", 0.5491, 0.0324, 0.4857], ["O", 0.5412, 0.9216, 0.1598], ["O", 0.8743, 0.851, 0.8593], ["O", 0.7332, 0.0138, 0.5413], ["O", 0.6684, 0.1563, 0.7958], ["O", 0.2576, 0.0986, 0.7306], ["O", 0.3078, 0.9521, 0.0788], ["Lu", 0.438, 0.8139, 0.0173], ["O", 0.8931, 0.7139, 0.4271], ["O", 0.9026, 0.3158, 0.912], ["O", 0.9138, 0.4824, 0.6148], ["Lu", 0.9215, 0.4913, 0.9816], ["Lu", 0.7479, 0.8192, 0.5101], ["Hf", 0.7618, 0.7448, 0.9408], ["O", 0.6652, 0.1596, 0.075], ["O", 0.2876, 0.7008, 0.1012], ["O", 0.3927, 0.313, 0.7165], ["O", 0.4918, 0.4494, 0.5096], ["Lu", 0.9378, 0.6736, 0.7]]}, "run_times": ["r²SCAN and HSE06 on the channel's crystal in our DFT code (8 atoms): 8 s on 16 vCPUs (Intel Xeon).", "melt, quench and vibrations of the glass with PET-MAD, 6 runs (99 atoms): 1,200 to 2,535 s each on 4 vCPUs (AMD EPYC, Intel Xeon).", "r²SCAN relaxation of the glass in our DFT code, 6 runs (99 atoms): 207 to 644 s each on 16 vCPUs (AMD EPYC, Intel Xeon).", "levels of the glass in our DFT code, once with HSE06 and twice with dielectric-dependent PBE0, 6 runs (99 atoms): 538 to 1,775 s each on 16 vCPUs (AMD EPYC, Intel Xeon).", "melt and quench of the insulator on the channel with PET-MAD, 10 runs (268 atoms): 843 to 1,823 s each on 16 vCPUs (AMD EPYC, Intel Xeon).", "r²SCAN relaxation of the stack in our DFT code, 10 runs (364 atoms): 290 to 634 s each on 16 vCPUs (Intel Xeon)."]}